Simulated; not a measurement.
{"formula": "La3O3S", "space_group": "R-3", "property": "band gap under pressure", "method": {"name": "r²SCAN, from cells of slightly less and more volume with the shape and atoms relaxed, at 0 K", "program": "dft", "known_error": "In our tests of r²SCAN on nine mostly stiff crystals without moments, the gap's dE/d ln V was on average 1.0 eV from the measured one and its dE/dP 7 meV per GPa, though a soft crystal's error per GPa can be many times that."}, "caution": "Some of these results are doubtful; see the notes after them.", "values": {"gap_slope_with_pressure_meV_per_GPa": 13.5, "gap_slope_with_log_volume_eV": -1.2, "least_direct_gap_slope_with_log_volume_eV": -0.7, "hydrostatic_bulk_modulus_GPa": 89.2}, "structure": {"cell": {"a": 7.016, "c": 20.788}, "sites": [["La", "18f", 0.0003, 0.3334, 0.26], ["O", "18f", 0.0007, 0.6684, 0.6235], ["S", "6c", 0, 0, 0.1667]], "relaxed_in": "r²SCAN", "starting_structure": "a calculated one from the Alexandria database"}, "ground_state": {"method": "r²SCAN", "program": "dft", "energy_above_hull_meV_per_atom": 20, "band_gap_eV": 0.41, "magnetic_order": "none"}, "notes_on_the_results": {"notes": ["With 2% less and more volume (steps of 0.02 in ln V), and the shape and atoms relaxed, the pressure changes by +1.86 and −1.70 GPa, which is a bulk modulus of 89.2 GPa. Each 1% of volume changes a by 0.29% and c by 0.42%.", "The r²SCAN gap changes by +23 meV when squeezed and by −25 meV when stretched, so dE/d ln V is −1.20 eV and dE/dP is 13.5 meV per GPa.", "The least direct gap changes by +13 meV when squeezed and by −15 meV when stretched, so its dE/d ln V is −0.70 eV and its dE/dP is 7.8 meV per GPa.", "A slope of under 1 eV in the volume is within the method's error, so even its sign is unsure.", "The remaining notes are on the crystal's structure and ground state.", "In r²SCAN, a gap as narrow as this crystal's is often half the real one, or less."]}, "run_times": {"this_property": ["r²SCAN relaxation in a fixed cell, 5 runs (14 atoms, 162 k-points): from 12 s (3 steps) to 19 s (4 steps) on 16 vCPUs (AMD EPYC), summing to 76 s.", "r²SCAN single point with band energies (14 atoms, 98 k-points, bands at 37 k-points): 10 s on 16 vCPUs (AMD EPYC).", "r²SCAN single point with band energies, 2 runs (14 atoms, 98 k-points, bands at 16 k-points): 17 s each on 4 vCPUs (AMD EPYC).", "Together these used 25 vCPU-minutes."]}}